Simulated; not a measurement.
{"formula": "KMn(SO4)2", "space_group": "P-1", "property": "refractive index and optical absorption", "method": {"name": "r²SCAN+U by independent particles, moved to HSE06's gap, without excitons, local fields, phonons or spin–orbit coupling", "program": "dft", "known_error": "We have no test on magnets, and in our tests on 54 other crystals with direct gaps over 1.2 eV, it missed the refractive index measured below the gap by 3% on average."}, "notes": ["The onsets share the error of HSE06's gap. In our tests on 44 magnetic insulators of 3d metals, HSE06 missed the measured gap, mostly an edge of absorption, by 0.7 eV on average, and was usually too wide.", "Coordinates of k are in the reciprocal axes of the conventional cell.", "The remaining notes are on the crystal's structure and ground state.", "In our tests on oxides, the gap in r²SCAN with a U missed measured ones by 0.5 eV on average, and was about as often too wide as too narrow.", "r²SCAN+U can choose the wrong magnetic order, or give one to a crystal that really has none."], "caution": "Some of these results are doubtful; see the notes after them.", "structure": {"cell": {"a": 4.678, "b": 4.873, "c": 7.896, "alpha": 82.94, "beta": 85.67, "gamma": 66.69}, "sites": [["K", "1a", 0, 0, 0], ["Mn", "1b", 0, 0, 0.5], ["S", "2i", 0.3803, 0.3698, 0.2969], ["O", "2i", 0.2372, 0.2434, 0.4448], ["O", "2i", 0.2701, 0.7895, 0.6884], ["O", "2i", 0.293, 0.6895, 0.3155], ["O", "2i", 0.3008, 0.3228, 0.1324]], "relaxed_in": "r²SCAN+U (U = 1.7 eV on Mn)", "starting_structure": "a calculated one from the Open Quantum Materials Database"}, "values": {"refractive_index_at_long_wavelengths": 1.69, "electronic_permittivity": 2.87, "refractive_index_at_589_nm": 1.74, "refractive_index_at_589_nm_by_polarisation": {"at 41° from c": 1.62, "at 34° from b": 1.78, "at 49° from c": 1.82}, "birefringence_at_long_wavelengths": 0.156, "birefringence_at_589_nm": 0.2, "abbe_number": 14, "onset_of_direct_absorption_at_1_per_μm_eV": 3.01, "onset_above_band_gap_eV": 0.19, "onset_of_direct_absorption_at_10_per_μm_eV": 3.92, "direct_absorption_at_589_nm_per_μm": 0, "efficiency_of_an_ideal_solar_cell_0.5_μm_thick_by_direct_absorption_percent": 4.1}, "ground_state": {"method": "r²SCAN+U", "program": "dft", "energy_above_hull_meV_per_atom": 0, "magnetic_order": "ferromagnetic", "kind_of_order_is_decided_in_this_method": false}, "notes_on_the_results": {"notes": ["Every transition is moved up by 1.54 eV, which makes the least direct gap 3.01 eV, as in HSE06. The band gap in HSE06 is 2.81 eV, and without phonons nothing is absorbed between the two.", "The transition across r²SCAN+U's least direct gap, at a point near k = (0.2, 0.42, 0.35), is weak: its Kane energy 2|p|²/m is 0.10 eV, as a mean over polarisations. No transition at that point up to 3.0 eV higher has a mean Kane energy of 1 eV.", "Some polarisation reaches 1 per μm at 3.01 eV, and at 4.69 eV all of them do, a spread of 1.68 eV. The first polarisation lies at 35° from b and the last at 39° from b, 45° apart.", "Up to 10 eV, the mean ε₂, smoothed by 0.1 eV, has peaks of 0.57 at 3.2 eV, 1.9 at 4.1 eV, 1.8 at 6.6 eV and 0.99 at 8.4 eV.", "Sunlight (AM1.5G) offers 3.0 mA/cm² above the band gap of 2.81 eV, of which a film 500 nm thick on a mirror, with no reflection at its front, absorbs 1.8 by direct transitions. With only the radiative loss of a perfect absorber with that gap, a film's efficiency would be 4.1%. That is as uncertain as the absorption near the edge.", "The shift exceeds the gap that it corrects, so the strength of the absorption near the edge is uncertain. Where that absorption is strong, the index is uncertain too, even at long wavelengths. In a magnet one shift for all transitions is crude, and those within an ion's own shell, which colour many such crystals, are missing.", "The remaining notes are on the crystal's structure and ground state.", "The magnetic order is undecided, since the lowest states are too close to rank with confidence."]}, "run_times": {"this_property": ["HSE06 single point with band energies (12 atoms, 48 k-points, bands at 6 k-points, spin-polarised): 41 s on 16 vCPUs (Intel Xeon).", "r²SCAN+U single point with independent-particle optics (12 atoms, 256 k-points, 85 bands, k·p interpolation between the k-points, spin-polarised): 72 s on 16 vCPUs (Intel Xeon).", "r²SCAN+U single point with independent-particle optics (12 atoms, 256 k-points, 1 k-point for the optics, 21 empty bands, spin-polarised): 59 s on 16 vCPUs (Intel Xeon).", "Together these used 46 vCPU-minutes."]}}